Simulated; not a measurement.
{"formula": "CoGa2O4", "space_group": "Imma", "property": "lattice thermal conductivity", "of": {"temperature_K": 600}, "method": {"name": "the phonons' Boltzmann equation with three-phonon, four-phonon and isotope scattering but none by spins, and wave-like tunnelling between branches, on forces from r²SCAN+U", "program": "The DFT code, phono3py 4.13 and FourPhonon 1.3, with our own scripts for the force constants", "known_error": "In our test of r²SCAN near 300 K on 44 crystals that are bonded in three dimensions, it lay typically 13% above single crystals' measured values and 50% above polycrystals', and one in ten was off by a factor of 2. None of those was a metal or a magnet, or held hydrogen."}, "notes": ["The conductivity is a mean over directions, for the perfect lattice as it is at 0 K, whether or not that survives to this temperature.", "The force constants were fitted to the forces in 50 randomly displaced supercells, with Born charges found by perturbation theory with PBEsol+U, on the crystal as relaxed in that, with a U of 3.32 eV on Co.", "The forces are those of the antiferromagnetic state that was calculated, at 0 K. Heat that the spins carry is left out, and so is their scattering of phonons. That scattering would lower the lattice's part, above all where the spins are disordered. In our test at 300 K, MnF₂, MnO and MnTe, and NiO and Fe₂O₃ with a U, came out at 0.7 to 1.4 times their measured conductivities, but Cr₂O₃ at 3.4 times.", "The strongest bonds set the cubic forces' share, which says little of a loosely held atom.", "The carriers' medians are weighted by the heat that each mode carries, and that of the free path needn't be the product of the other two. These medians follow whichever modes still carry the heat, so more scattering can raise them.", "Branches are counted from the lowest at each wavevector.", "The phonons' mesh has 630 wavevectors, and a listed mode's share of the heat is that of all its equivalent wavevectors together. The modes nearest Γ also stand for the longer waves that the mesh misses, so their shares, and those of the lowest frequencies, depend on the mesh.", "Tunnelling between branches is in the conductivity, and is left out of the shares of the heat and of the medians.", "The crystal is taken as perfectly ordered, and any mixing of its elements on one kind of site, as in a solid solution, would usually lower the conductivity, and greatly if their masses differ widely.", "An element's sites are numbered in the order in which the structure lists them.", "The heat capacity and the diffusivity too are the vibrations' alone.", "Wavevectors q are in the reciprocal axes of the conventional cell.", "The remaining notes are on the crystal's structure and ground state.", "In our tests on oxides, the gap in r²SCAN with a U missed measured ones by 0.5 eV on average, and was about as often too wide as too narrow.", "r²SCAN+U can choose the wrong magnetic order, or give one to a crystal that really has none."], "values": {"conductivity_W_per_m_K": 12, "conductivity_by_axis_W_per_m_K": {"a": 12, "b": 12, "c": 12}, "isotopically_pure_conductivity_W_per_m_K": 12, "conductivity_in_100_nm_grains_W_per_m_K": 7.1, "conductivity_by_axis_within_one_100_nm_grain_W_per_m_K": {"a": 6.7, "b": 7.6, "c": 7.0}, "frequency_below_which_heat_is_carried_in_100_nm_grains_cm-1": {"50%": 101, "90%": 269}, "percent_of_heat_by_the_lowest_three_branches_in_100_nm_grains": 73, "lattice_thermal_diffusivity_mm2_per_s": 3.3, "isochoric_heat_capacity_MJ_per_m3_K": 3.74, "heat_carriers": {"median_free_path_nm": 70, "median_speed_km_per_s": 3.8, "median_lifetime_ps": 15, "percent_of_heat_capacity_that_carries_half_the_heat": 0.46}, "frequency_below_which_heat_is_carried_cm-1": {"50%": 75, "90%": 199}, "percent_of_heat_by_frequency_cm-1": {"0 to 50": 27, "50 to 100": 41, "100 to 150": 18, "150 to 200": 4, "200 to 250": 4, "250 to 300": 2, "over 300": 4}, "percent_of_heat_by_branch": {"1": 23, "2": 36, "3": 26, "4": 1, "5": 1, "6": 1, "7 to 42": 13}, "modes_that_carry_the_most_heat": [{"branch": 3, "at": "q = (1/9, 0, 0)", "equivalent_wavevectors": 2, "frequency_cm-1": 47, "speed_km_per_s": 7.2, "lifetime_ps": 65, "percent_of_heat": 3.9}, {"branch": 2, "at": "q = (1/9, 1/7, 1/5)", "equivalent_wavevectors": 8, "frequency_cm-1": 54, "speed_km_per_s": 4.1, "lifetime_ps": 38, "percent_of_heat": 2.9}, {"branch": 2, "at": "q = (1/9, 1/7, 0)", "equivalent_wavevectors": 4, "frequency_cm-1": 43, "speed_km_per_s": 4.2, "lifetime_ps": 65, "percent_of_heat": 2.9}, {"branch": 3, "at": "q = (1/9, 0, 1/5)", "equivalent_wavevectors": 4, "frequency_cm-1": 76, "speed_km_per_s": 7.2, "lifetime_ps": 22, "percent_of_heat": 2.8}, {"branch": 3, "at": "q = (0, 1/7, 0)", "equivalent_wavevectors": 2, "frequency_cm-1": 60, "speed_km_per_s": 7.4, "lifetime_ps": 32, "percent_of_heat": 2.8}, {"branch": 2, "at": "q = (1/9, 0, 0)", "equivalent_wavevectors": 2, "frequency_cm-1": 26, "speed_km_per_s": 4.1, "lifetime_ps": 140, "percent_of_heat": 2.7}, {"branch": 2, "at": "q = (0, 1/7, 0)", "equivalent_wavevectors": 2, "frequency_cm-1": 34, "speed_km_per_s": 4.2, "lifetime_ps": 89, "percent_of_heat": 2.5}, {"branch": 2, "at": "q = (0, 0, 1/5)", "equivalent_wavevectors": 2, "frequency_cm-1": 34, "speed_km_per_s": 4.2, "lifetime_ps": 86, "percent_of_heat": 2.4}], "heat_capacity_weighted_anharmonic_linewidth_percent_of_frequency": 2.9, "cubic_forces_at_classical_thermal_displacements_percent_of_harmonic": 22, "four_phonon_percent_of_heat_carrying_phonons_scattering": 7, "tunnelling_percent_of_conductivity": 5}, "structure": {"cell": {"a": 5.794, "b": 5.936, "c": 8.355}, "sites": [["Co", "4c", 0.25, 0.25, 0.25], ["Ga", "4a", 0, 0, 0], ["Ga", "4e", 0, 0.25, 0.6345], ["O", "8h", 0, 0.0043, 0.235], ["O", "8i", 0.2349, 0.25, 0.9978]], "relaxed_in": "r²SCAN+U (U = 2.3 eV on Co)", "starting_structure": "a calculated one from the Alexandria database"}, "ground_state": {"method": "r²SCAN+U", "program": "dft", "energy_above_hull_meV_per_atom": 22, "magnetic_order": "antiferromagnetic"}, "notes_on_the_results": {"notes": ["The conductivity would be 7% higher without four-phonon scattering, and unchanged in the relaxation-time approximation.", "Our own correction for the longest sound waves, which phono3py's mesh samples poorly, gives 15% of the conductivity.", "The grains' walls are taken to scatter every phonon. The conductivity in grains includes 0.67 W/(m K) of tunnelling, which was calculated again with the walls' scattering added to the modes' widths. The values by axis within one grain include tunnelling.", "Tunnelling isn't calculated again for the mean values without four-phonon scattering and with one isotope of each element, but is held at 0.67 W/(m K).", "By the fitted force constants, the lowest optical mode at Γ is 139 cm⁻¹, with 72% of its kinetic energy on Co and 22% on Ga (19% on Ga1); and the lowest mode of the waves that double the cell, at q = (1/2, 0, 1/2), is 101 cm⁻¹, moving the atoms mostly along b, with 62% of its kinetic energy on Ga (47% on Ga1 and 15% on Ga2), 21% on O (12% on O2) and 17% on Co. A mode can be low because its atoms are heavy, so these shares needn't show which atom is held most loosely.", "A separate calculation of its harmonic spectrum, by frozen waves, found no imaginary mode at its own wavevectors.", "The remaining notes are on the crystal's structure and ground state.", "The crystal lies 22 meV per atom above another structure of this formula, one from the Materials Project in space group Fd-3m."]}, "run_times": {"this_property": ["Drawing of randomly displaced supercells: 2 s on 4 vCPUs (AMD EPYC).", "r²SCAN+U single point, 54 runs (spin-polarised): from 46 s (84 atoms, 2×2×2 k-mesh) to 12 min (140 atoms, 2×2×2 k-mesh) on 16 vCPUs (AMD EPYC), summing to 2.4 h.", "PBEsol+U single point, 2 runs (28 atoms, 36 k-points, spin-polarised): 17 to 20 s each on 4 vCPUs (AMD EPYC).", "PBEsol+U single point (28 atoms, 150 k-points, spin-polarised): 15 s on 16 vCPUs (AMD EPYC).", "PBEsol+U search for the lowest filling of the orbitals (28 atoms, 8 k-points, spin-polarised, light settings): 1.8 min on 4 vCPUs (AMD EPYC).", "PBEsol+U relaxation (28 atoms, 36 k-points, spin-polarised, 5 steps): 14 s on 16 vCPUs (AMD EPYC).", "PBEsol+U single point with band energies, 2 runs (28 atoms, 150 k-points, spin-polarised): 14 s (bands at 4 k-points) and 33 s (bands at 72 k-points) on 16 vCPUs (AMD EPYC).", "PBEsol+U DFPT permittivity and Born charges with their ground state (28 atoms, 90 k-points, further k-points of its own for the field's response, spin-polarised): 3.8 min on 16 vCPUs (AMD EPYC).", "phono3py and FourPhonon, phonon Boltzmann transport with three-phonon scattering and randomly sampled four-phonon processes, after a fit of force constants to given forces (14 atoms, 630 three-phonon q-points): 3.8 min on 16 vCPUs (AMD EPYC).", "Together these used 41 vCPU-hours."]}}